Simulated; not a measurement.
{"formula": "CsCu2F5", "space_group": "P2_1/c", "property": "a calculation that gave no result", "of": {"calculation": "magnetocrystalline anisotropy", "settings": {"functional": "r2SCAN", "self-consistent": false}}, "method": {"name": "magnetocrystalline anisotropy, for the crystal as relaxed in r²SCAN+U (U = 3 eV on Cu)", "program": "dft"}, "notes": ["The remaining notes are on the crystal's structure and ground state.", "In our tests on five chlorides and bromides, the gap in r²SCAN with a U was up to 1.5 eV too narrow. We have tested no fluoride, whose gap may be several eV too narrow.", "r²SCAN+U can choose the wrong magnetic order, or give one to a crystal that really has none."], "structure": {"cell": {"a": 7.129, "b": 7.395, "c": 11.025, "beta": 122.15}, "sites": [["Cs", "4e", 0.1233, 0.0275, 0.3808], ["Cu", "2a", 0, 0, 0], ["Cu", "2b", 0.5, 0, 0], ["Cu", "4e", 0.4968, 0.2323, 0.7631], ["F", "4e", 0.1892, 0.0278, 0.9281], ["F", "4e", 0.1934, 0.221, 0.1533], ["F", "4e", 0.1988, 0.6761, 0.6469], ["F", "4e", 0.4261, 0.5236, 0.2566], ["F", "4e", 0.4793, 0.7481, 0.5286]], "relaxed_in": "r²SCAN+U (U = 3 eV on Cu)", "starting_structure": "a measured one from the Crystallography Open Database"}, "ground_state": {"method": "r²SCAN+U", "program": "dft", "energy_above_hull_meV_per_atom": 0, "magnetic_order": "antiferromagnetic"}, "notes_on_the_results": {"notes": ["The anisotropy is not settled, since second variation couldn't be solved, and self-consistent runs alone aren't made for an order of so low a symmetry. The finest k-mesh has 24 points, with a smearing of 0.05 eV."]}, "run_times": {"this_calculation": ["r²SCAN single point with force-theorem magnetic anisotropy, stopped by an error (32 atoms, 24 k-points, spin-polarised): 91 s on 16 vCPUs (AMD EPYC).", "r²SCAN single point (32 atoms, 24 k-points, spin-polarised): 47 s on 16 vCPUs (AMD EPYC).", "pymatgen, Ewald sums of magnetic dipoles: 1 s on 4 vCPUs (AMD EPYC).", "Together these used 37 vCPU-minutes."]}}